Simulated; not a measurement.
{"formula": "CeZrN2Te", "space_group": "P2_1/m", "property": "relaxed structure and formation energy", "method": {"name": "r²SCAN", "program": "dft", "known_error": "On compounds other than oxides and halides in our tests, it missed measured formation enthalpies by 0.06 eV per atom and volumes by 1.6% on average. Its competing phases and elements may have used any of our builds. Put on one zero, their energies agreed within 0.13 meV per atom in nine of ten, but about one magnetic run in fifty ended in another state."}, "notes": ["A learned potential took the relaxation's first steps, and DFT finished it. No distortion of lower symmetry was looked for, except any that an order of spins or orbitals brings, so the crystal may be unstable against one.", "The values with spin–orbit coupling rest on a further run, with no atom moved. All the others leave it out.", "The hull is built from a list of measured and predicted phases of these elements, in the same method. Most of those were relaxed by a learned potential and then loosely by DFT, which in a few left the potential's cell as it was.", "In our tests the cohesive energies of 22 transition metals missed by 0.4 eV per atom on average, and a compound carries its elements' errors in proportion.", "A label such as N1 counts that element's sites, in the structure's order.", "Our list of phases has no other structure of this formula, so none was compared."], "caution": "Some of these results are doubtful; see the notes after them.", "values": {"formation_energy_eV_per_atom": -1.725, "energy_above_hull_meV_per_atom": 21, "cohesive_energy_eV_per_atom": 6.03, "band_gap_eV": 0.49, "gap_is_direct": false, "least_direct_gap_eV": 0.57, "density_g_per_cm3": 6.41, "volume_Å3_per_atom": 20.04, "magnetic_order": "none", "formation_energy_with_spin_orbit_eV_per_atom": -1.726, "band_gap_with_spin_orbit_eV": 0.43, "least_direct_gap_with_spin_orbit_eV": 0.48, "dimensions_of_bonding": 3, "is_polar": false, "nearest_neighbours_Å": {"Zr–N": 2.1, "Ce–N": 2.25, "Zr–Te": 3.07}, "neighbours": {"Ce": "4 N (2 at 2.25 and 2 at 2.31 Å) and 3 Te (1 at 3.28 and 2 at 3.38 Å) [1 more Te at 4.08 Å]", "Zr": "4 N (1 at 2.10, 1 at 2.13 and 2 at 2.18 Å), 3 Te (1 at 3.07 and 2 at 3.42 Å), 2 Zr at 3.31 Å and 2 Ce at 3.44 Å", "N1": "1 Zr at 2.13 Å and 3 Ce (2 at 2.25 and 1 at 2.31 Å)", "N2": "3 Zr (1 at 2.10 and 2 at 2.18 Å) and 1 Ce at 2.31 Å", "Te": "3 Zr (1 at 3.07 and 2 at 3.42 Å) and 3 Ce (1 at 3.28 and 2 at 3.38 Å)"}, "shortest_distances_of_other_pairs_Å": {"Ce–Ce": 3.56}, "lowest_mixture_of_other_formulas": [{"formula": "Zr3N4", "space_group": "Pnma", "share_of_atoms": 0.467, "formation_energy_eV_per_atom": -1.806, "structure_is_from": "the Materials Project"}, {"formula": "Ce2N2Te", "space_group": "I4/mmm", "share_of_atoms": 0.333, "formation_energy_eV_per_atom": -1.794, "structure_is_by_analogy": true}, {"formula": "Ce10Te19", "space_group": "P4_2/n", "share_of_atoms": 0.176, "formation_energy_eV_per_atom": -1.575, "structure_is_from": "the Materials Project"}, {"formula": "CeTe3", "space_group": "Cmcm", "share_of_atoms": 0.024, "formation_energy_eV_per_atom": -1.173, "structure_is_from": "the Materials Project"}], "energy_above_that_mixture_meV_per_atom": 21}, "structure": {"cell": {"a": 6.821, "b": 4.037, "c": 7.677, "beta": 108.51}, "sites": [["Ce", "2e", 0.1729, 0.25, 0.4249], ["Zr", "2e", 0.1377, 0.25, 0.9134], ["N", "2e", 0.9819, 0.25, 0.6255], ["N", "2e", 0.9894, 0.25, 0.1154], ["Te", "2e", 0.5424, 0.25, 0.2357]], "relaxed_in": "r²SCAN", "before_relaxation": {"source": "a calculated one from the Alexandria database", "space_group": "P2_1/m", "cell": {"a": 6.824, "b": 4.047, "c": 7.708, "beta": 108.1}, "sites": [["Ce", "2e", 0.1741, 0.25, 0.4247], ["Zr", "2e", 0.1387, 0.25, 0.9111], ["N", "2e", 0.9801, 0.25, 0.6231], ["N", "2e", 0.9929, 0.25, 0.1182], ["Te", "2e", 0.5451, 0.25, 0.2322]]}}, "notes_on_the_results": {"notes": ["With a gap as narrow as this crystal's, r²SCAN can put the wrong valley lowest, as it does in Ge.", "Through its 4 N and 3 Te, Ce shares a face with 1 Zr, edges with 6 Ce and 3 Zr, and corners with 6 Zr. Through its 4 N and 3 Te, Zr shares a face with 1 Ce, edges with 3 Ce and 6 Zr, and corners with 6 Ce.", "The formation energy is relative to fcc Ce, ω-Zr (lower in r²SCAN than its usual form), N₂ molecules and trigonal Te.", "No moments survive from a start with parallel spins.", "The band gap is indirect, from the zone-boundary point k = (0.5, 0, −0.5) to a point near k = (0, 0.3, 0). The least direct gap lies at the zone-boundary point k = (0.5, 0, −0.5). Here k is in the reciprocal axes of the conventional cell.", "In r²SCAN, a gap as narrow as this crystal's is often half the real one, or less."]}, "run_times": {"relaxation_and_ground_state": ["The learned potential PET-MAD, first guess at the structure, which DFT may not use (10 atoms): 17 s on 4 vCPUs (AMD EPYC).", "r²SCAN single point, 4 runs (10 atoms): from 8 s (60 k-points) to 20 s (256 k-points) on 4 vCPUs (Intel Xeon), summing to 65 s.", "r²SCAN relaxation (10 atoms, 96 k-points, 8 steps): 14 s on 16 vCPUs (Intel Xeon).", "r²SCAN single point with band energies (10 atoms, 120 k-points, bands at 185 k-points): 8 s on 16 vCPUs (AMD EPYC).", "r²SCAN single point with band energies (10 atoms, 120 k-points, bands at 25 k-points): 13 s on 4 vCPUs (Intel Xeon).", "r²SCAN+SOC single point with band energies (10 atoms, 60 k-points, bands at 14 k-points): 14 s on 16 vCPUs (Intel Xeon).", "Together these used 16 vCPU-minutes."]}}